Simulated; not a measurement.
{"series": "Kr in amorphous films", "what_changes": "the film", "about": "These values are gathered from the members' own records, and the series may have further members that aren't given here. A pair of members is compared in the methods that have both. The methods disagree on it if two put it in opposite orders, each by more than any stated margin, and it's otherwise too close to tell if one is within that margin. Signs are counted likewise. A percentage is null where the mean size is within the margin. Agreement between methods doesn't show that they're right.", "quantities": [{"quantity": "the energy of solution at the lowest site, above the free gas, in eV", "methods_and_checks": ["Plane-wave PAW DFT in VASP 6.6.1, at Γ, as medians over up to five periodic amorphous cells of about 100 to 150 atoms, each with one whole, neutral molecule or atom of the gas. The cells were quenched by a learned potential, or built by bond switching with an assumed chemistry, and then relaxed by DFT. A learned potential proposed the sites and paths, with N₂ standing in for O₂ and NO, and r²SCAN+rVV10 converged those that decide. The other methods are single points at its structures, and r²SCAN alone lacks long-range dispersion. There is no zero-point or thermal term. Only the whole gas is followed. One that reacts with a film may be held more tightly, or pass through in another form, which these values leave out. r²SCAN+rVV10's medians, with zero-point energy, were compared with measurements by marks that were set beforehand. For He, Ne, H₂, O₂, Ar and N₂ in plain, melt-quenched amorphous SiO₂ they're 0.07 eV from silica glass's heats of solution on average, and five bind too strongly. That passes the mark of 0.1 eV, but is 64% of their mean size, so it shows little more than that they're small. SiO₂ of ordinary density that was built by bond switching does the same. No other member was checked."], "members": [{"member": "amorphous AlN", "note": "In 5 of 5 cells, r²SCAN+rVV10 gives 3.65, 2.50, 3.23, 4.76 and 4.31.", "r²SCAN+rVV10": 3.65, "rev-vdW-DF2": 3.96, "PBE0-D3(BJ)": 3.21, "r²SCAN": 3.95}, {"member": "amorphous Al₂O₃", "r²SCAN+rVV10": 1.66, "rev-vdW-DF2": 1.71, "PBE0-D3(BJ)": 1.6, "r²SCAN": 2.05}, {"member": "amorphous Al₂SiO₅", "note": "Doubts: the film settled round the gas.", "r²SCAN+rVV10": 0.52, "PBE0-D3(BJ)": 0.54}, {"member": "amorphous Al₃O₃N", "note": "In 5 of 5 cells, r²SCAN+rVV10 gives 2.80, 2.22, 3.29, 2.00 and 1.59.", "r²SCAN+rVV10": 2.22, "rev-vdW-DF2": 2.27, "PBE0-D3(BJ)": 2.03, "r²SCAN": 2.6}, {"member": "amorphous Ga₂O₃", "rev-vdW-DF2": 1.41, "PBE0-D3(BJ)": 1.36, "r²SCAN": 1.61}, {"member": "amorphous GeSe₂", "note": "In 5 of 5 cells, r²SCAN+rVV10 gives -0.17, -0.25, -0.27, -0.16 and -0.18. Doubts: the film settled round the gas.", "r²SCAN+rVV10": -0.18, "PBE0-D3(BJ)": -0.22, "r²SCAN": 0.07}, {"member": "amorphous GeS₂", "note": "In 5 of 5 cells, r²SCAN+rVV10 gives -0.18, -0.20, -0.07, -0.31 and -0.33.", "r²SCAN+rVV10": -0.2, "rev-vdW-DF2": -0.18, "PBE0-D3(BJ)": -0.24, "r²SCAN": 0.05}, {"member": "amorphous HfAl₂O₅", "note": "In 5 of 5 cells, r²SCAN+rVV10 gives 2.54, 1.42, 2.75, 1.73 and 1.62. Doubts: the film settled round the gas.", "r²SCAN+rVV10": 1.73, "rev-vdW-DF2": 1.94, "PBE0-D3(BJ)": 1.65, "r²SCAN": 2.12}, {"member": "amorphous HfO₂", "r²SCAN+rVV10": 2.22, "rev-vdW-DF2": 2.28, "PBE0-D3(BJ)": 2.13, "r²SCAN": 2.66}, {"member": "amorphous HfSiO₄", "note": "In 5 of 5 cells, r²SCAN+rVV10 gives 0.22, 0.14, -0.22, -0.38 and -0.41.", "r²SCAN+rVV10": -0.22, "rev-vdW-DF2": -0.12, "r²SCAN": 0.11}, {"member": "amorphous InGaZnO₄", "note": "Doubts: a relaxation failed.", "r²SCAN+rVV10": 1.68, "rev-vdW-DF2": 1.92, "PBE0-D3(BJ)": 1.74, "r²SCAN": 2.1}, {"member": "amorphous LaAlO₃", "note": "Doubts: a relaxation failed; the film settled round the gas.", "r²SCAN": 1.4}, {"member": "amorphous La₂Si₂O₇", "note": "Doubts: the film settled round the gas.", "r²SCAN+rVV10": 0.37, "rev-vdW-DF2": 0.48, "PBE0-D3(BJ)": 0.4}, {"member": "amorphous MgAl₂O₄", "note": "In 5 of 5 cells, r²SCAN+rVV10 gives 2.75, 0.98, 2.74, 2.09 and 1.16.", "r²SCAN+rVV10": 2.09, "rev-vdW-DF2": 2.29, "PBE0-D3(BJ)": 1.97, "r²SCAN": 2.44}, {"member": "amorphous MgSiO₃", "note": "Doubts: the film settled round the gas.", "r²SCAN+rVV10": 0.64, "PBE0-D3(BJ)": 0.61, "r²SCAN": 0.98}, {"member": "amorphous Nb₂O₅", "note": "In 5 of 5 cells, r²SCAN+rVV10 gives 0.30, 0.50, 0.30, -0.11 and -0.31.", "rev-vdW-DF2": 0.4}, {"member": "amorphous Sc₂O₃", "note": "In 5 of 5 cells, r²SCAN+rVV10 gives 2.66, 2.96, 2.23, 1.22 and 2.84.", "r²SCAN+rVV10": 2.66, "rev-vdW-DF2": 2.74, "PBE0-D3(BJ)": 2.53, "r²SCAN": 3.06}, {"member": "amorphous SiBCN with 8% H", "note": "In 5 of 5 cells, r²SCAN+rVV10 gives -0.29, -0.32, -0.43, -0.04 and -0.41. Doubts: the film settled round the gas.", "rev-vdW-DF2": -0.28, "PBE0-D3(BJ)": -0.33, "r²SCAN": 0.0}, {"member": "amorphous SiOCN with 11% H", "note": "In 5 of 5 cells, r²SCAN+rVV10 gives -0.28, -0.33, -0.35, -0.32 and -0.35.", "r²SCAN+rVV10": -0.33, "r²SCAN": -0.09}, {"member": "amorphous SiO₂", "note": "In 5 of 5 cells, r²SCAN+rVV10 gives -0.25, -0.36, -0.33, -0.29 and -0.19.", "r²SCAN+rVV10": -0.29, "rev-vdW-DF2": -0.27, "PBE0-D3(BJ)": -0.31, "r²SCAN": -0.07}, {"member": "amorphous SiO₂ of low density", "note": "In 5 of 5 cells, r²SCAN+rVV10 gives -0.33, -0.29, -0.28, -0.25 and -0.26.", "r²SCAN+rVV10": -0.28, "rev-vdW-DF2": -0.26, "PBE0-D3(BJ)": -0.29, "r²SCAN": -0.08}, {"member": "amorphous SiO₂ of ordinary density, built by bond switching", "note": "In 5 of 5 cells, r²SCAN+rVV10 gives -0.28, -0.32, -0.13, -0.30 and -0.29.", "r²SCAN+rVV10": -0.29, "PBE0-D3(BJ)": -0.28, "r²SCAN": -0.04}, {"member": "amorphous SiO₂ with one OH group to six Si", "note": "In 5 of 5 cells, r²SCAN+rVV10 gives -0.30, -0.36, -0.24, -0.34 and -0.23.", "rev-vdW-DF2": -0.27, "PBE0-D3(BJ)": -0.29, "r²SCAN": -0.05}, {"member": "amorphous Si₂N₂O", "note": "In 5 of 5 cells, r²SCAN+rVV10 gives 0.38, 0.96, 0.60, 1.40 and -0.32. Doubts: the film settled round the gas.", "PBE0-D3(BJ)": 0.52, "r²SCAN": 0.98}, {"member": "amorphous Si₃N₄", "note": "In 5 of 5 cells, r²SCAN+rVV10 gives 1.63, 3.59, 1.86, 1.67 and 2.16.", "r²SCAN+rVV10": 1.86, "rev-vdW-DF2": 1.88, "PBE0-D3(BJ)": 1.61, "r²SCAN": 2.26}, {"member": "amorphous Si₄O₅N₂", "note": "In 5 of 5 cells, r²SCAN+rVV10 gives -0.28, 0.13, -0.29, 0.14 and 0.03.", "r²SCAN+rVV10": 0.03, "rev-vdW-DF2": 0.12, "PBE0-D3(BJ)": 0.04}, {"member": "amorphous SnO₂", "note": "In 5 of 5 cells, r²SCAN+rVV10 gives 2.42, 3.06, 1.55, 2.33 and 0.30.", "r²SCAN+rVV10": 2.33, "rev-vdW-DF2": 2.59, "PBE0-D3(BJ)": 2.09, "r²SCAN": 2.74}, {"member": "amorphous Ta₂O₅", "note": "In 5 of 5 cells, r²SCAN+rVV10 gives 0.46, 1.12, 0.52, 0.10 and -0.37.", "r²SCAN+rVV10": 0.46, "r²SCAN": 0.87}, {"member": "amorphous TiSi₂O₆", "note": "In 5 of 5 cells, r²SCAN+rVV10 gives -0.28, -0.28, 0.12, -0.31 and -0.33. Doubts: the film settled round the gas.", "r²SCAN+rVV10": -0.28, "rev-vdW-DF2": -0.21, "PBE0-D3(BJ)": -0.26, "r²SCAN": -0.02}, {"member": "amorphous Y₂Si₂O₇", "rev-vdW-DF2": 0.91, "r²SCAN": 1.21}, {"member": "amorphous ZrO₂", "note": "In 5 of 5 cells, r²SCAN+rVV10 gives 2.47, 1.61, 1.94, 1.94 and 1.77.", "r²SCAN+rVV10": 1.94, "rev-vdW-DF2": 2.0, "PBE0-D3(BJ)": 1.76, "r²SCAN": 2.34}, {"member": "amorphous ZrSiO₄", "note": "In 5 of 5 cells, r²SCAN+rVV10 gives 0.55, -0.02, 0.84, -0.05 and 0.51.", "PBE0-D3(BJ)": 0.53, "r²SCAN": 0.87}, {"member": "amorphous Zr₂Al₂O₇", "note": "In 5 of 5 cells, r²SCAN+rVV10 gives 3.76, 2.79, 1.67, 1.93 and 1.81.", "r²SCAN+rVV10": 1.93, "rev-vdW-DF2": 2.04, "PBE0-D3(BJ)": 1.86, "r²SCAN": 2.34}, {"member": "amorphous silicon oxycarbide with 9% C and no H", "note": "In 5 of 5 cells, r²SCAN+rVV10 gives -0.36, -0.32, -0.33, -0.32 and -0.34.", "r²SCAN+rVV10": -0.33, "rev-vdW-DF2": -0.33, "r²SCAN": -0.09}, {"member": "amorphous sp²-bonded BN", "note": "In 5 of 5 cells, r²SCAN+rVV10 gives -0.27, 0.28, -0.27, -0.43 and 0.03.", "r²SCAN+rVV10": -0.27, "rev-vdW-DF2": -0.24, "PBE0-D3(BJ)": -0.2, "r²SCAN": 0.08}, {"member": "borophosphosilicate glass with three B and two P to 14 Si", "note": "In 5 of 5 cells, r²SCAN+rVV10 gives -0.15, -0.27, -0.23, -0.23 and -0.25.", "r²SCAN+rVV10": -0.23, "rev-vdW-DF2": -0.16, "r²SCAN": 0.02}, {"member": "densified amorphous SiO₂", "note": "In 5 of 5 cells, r²SCAN+rVV10 gives 0.55, -0.22, 0.25, -0.05 and 0.23.", "r²SCAN+rVV10": 0.23, "PBE0-D3(BJ)": 0.29, "r²SCAN": 0.56}, {"member": "fluorosilicate glass (SiOF) with 7% F", "note": "In 5 of 5 cells, r²SCAN+rVV10 gives -0.32, -0.28, -0.28, -0.31 and -0.27.", "r²SCAN+rVV10": -0.28, "rev-vdW-DF2": -0.27, "PBE0-D3(BJ)": -0.28, "r²SCAN": -0.06}, {"member": "hydrogenated amorphous carbon (a-C:H) with 36% H", "note": "In 5 of 5 cells, r²SCAN+rVV10 gives 0.11, -0.30, -0.34, 0.54 and -0.40.", "rev-vdW-DF2": -0.26, "r²SCAN": 0.02}, {"member": "hydrogenated amorphous silicon carbide (SiC:H) with 42% H", "note": "In 5 of 5 cells, r²SCAN+rVV10 gives 0.20, 0.65, -0.08, -0.36 and 0.22.", "r²SCAN+rVV10": 0.2, "PBE0-D3(BJ)": 0.14}, {"member": "hydrogenated amorphous silicon carbonitride (SiCN:H) with 21% H", "note": "In 5 of 5 cells, r²SCAN+rVV10 gives 0.35, -0.15, -0.34, -0.27 and -0.27. Doubts: the film settled round the gas.", "r²SCAN+rVV10": -0.27, "r²SCAN": 0.04}, {"member": "hydrogenated amorphous silicon carbonitride (SiCN:H) with 39% H", "note": "In 5 of 5 cells, r²SCAN+rVV10 gives -0.29, -0.26, -0.03, -0.13 and -0.33.", "r²SCAN+rVV10": -0.26, "rev-vdW-DF2": -0.23, "PBE0-D3(BJ)": -0.26, "r²SCAN": -0.01}, {"member": "hydrogenated amorphous silicon nitride (SiN:H) with 20% H", "note": "In 5 of 5 cells, r²SCAN+rVV10 gives 0.46, 0.45, 0.73, -0.40 and -0.39.", "r²SCAN+rVV10": 0.45, "rev-vdW-DF2": 0.53, "PBE0-D3(BJ)": 0.37, "r²SCAN": 0.79}, {"member": "hydrogenated amorphous silicon, with 10% H", "note": "In 5 of 5 cells, r²SCAN+rVV10 gives 0.19, 0.88, -0.24, 0.31 and -0.11.", "PBE0-D3(BJ)": 0.08, "r²SCAN": 0.47}, {"member": "organosilicate glass (SiCOH) with CH₂ as a quarter of its bridges", "note": "In 5 of 5 cells, r²SCAN+rVV10 gives -0.31, -0.25, -0.29, -0.26 and -0.30.", "r²SCAN+rVV10": -0.29, "rev-vdW-DF2": -0.29, "PBE0-D3(BJ)": -0.31, "r²SCAN": -0.07}, {"member": "organosilicate glass (SiCOH) with one methyl group to each Si", "note": "In 5 of 5 cells, r²SCAN+rVV10 gives -0.22, -0.16, -0.25, -0.20 and -0.18.", "r²SCAN+rVV10": -0.2, "rev-vdW-DF2": -0.18, "r²SCAN": 0.02}, {"member": "organosilicate glass (SiCOH) with one methyl group to three Si", "note": "In 5 of 5 cells, r²SCAN+rVV10 gives -0.22, -0.26, -0.28, -0.31 and -0.25.", "r²SCAN+rVV10": -0.26, "rev-vdW-DF2": -0.24, "r²SCAN": -0.05}, {"member": "organosilicate glass (SiCOH) with two methyl groups to three Si", "note": "In 5 of 5 cells, r²SCAN+rVV10 gives -0.16, -0.26, -0.24, -0.23 and -0.27.", "r²SCAN+rVV10": -0.24, "rev-vdW-DF2": -0.24, "PBE0-D3(BJ)": -0.24, "r²SCAN": -0.03}, {"member": "phosphosilicate glass with one P to eight Si", "note": "In 5 of 5 cells, r²SCAN+rVV10 gives -0.26, -0.32, -0.33, 0.00 and -0.23.", "r²SCAN+rVV10": -0.26, "rev-vdW-DF2": -0.21, "PBE0-D3(BJ)": -0.22, "r²SCAN": 0.01}, {"member": "porous organosilicate glass (SiCOH) with two methyl groups to three Si", "note": "In 5 of 5 cells, r²SCAN+rVV10 gives -0.22, -0.24, -0.20, -0.22 and -0.24.", "r²SCAN+rVV10": -0.22, "rev-vdW-DF2": -0.23, "PBE0-D3(BJ)": -0.23, "r²SCAN": -0.07}]}, {"quantity": "the barrier to permeation, which is the highest energy on the lowest endless path minus the free gas's, in eV", "methods_and_checks": ["Plane-wave PAW DFT in VASP 6.6.1, at Γ, as medians over up to five periodic amorphous cells of about 100 to 150 atoms, each with one whole, neutral molecule or atom of the gas. The cells were quenched by a learned potential, or built by bond switching with an assumed chemistry, and then relaxed by DFT. A learned potential proposed the sites and paths, with N₂ standing in for O₂ and NO, and r²SCAN+rVV10 converged those that decide. The other methods are single points at its structures, and r²SCAN alone lacks long-range dispersion. There is no zero-point or thermal term. Only the whole gas is followed. One that reacts with a film may be held more tightly, or pass through in another form, which these values leave out. r²SCAN+rVV10's medians, with zero-point energy, were compared with measurements by marks that were set beforehand. Plain, melt-quenched amorphous SiO₂ passes, against silica glass. For He, Ne, H₂, O₂, Ar and N₂ the barriers to diffusion are off by 0.11 eV (14%) on average, and the permeabilities, at 200 to 1,000 °C, by a factor of 5. With Kr too, the permeabilities' activation energies are off by 0.16 eV (19%). Ar's barriers are too high, and O₂'s and N₂'s too low. SiO₂ of ordinary density that was built by bond switching is too open: its permeabilities are about 30 times too high, and their activation energies just miss their mark of 25%. A looser set of four barriers to diffusion, whose real films may differ from these cells, is off by 44%, and misses its mark of 35%. He's in amorphous ZrSiO₄ is within 1%, and water's is too low by under 10% in SiO₂ and by about a quarter in porous SiCOH, but H₂'s in hydrogenated carbon is six times too high. Against membranes that probably have pores or defects, with no mark, the activation energies of He and H₂ in SiC:H are six to eight times too high, and in the most methylated SiCOH, He's is about 20% too high and CO₂'s a third of the measured one. So a deposited film may pass a gas far more easily than these cells do. No other member was checked."], "members": [{"member": "amorphous AlN", "note": "In 5 of 5 cells, r²SCAN+rVV10 gives 9.24, 8.58, 9.19, 9.03 and 8.57. Doubts: a lower path may have been missed.", "r²SCAN+rVV10": 9.03, "rev-vdW-DF2": 8.5, "PBE0-D3(BJ)": 8.49, "r²SCAN": 9.42}, {"member": "amorphous Al₂O₃", "note": "In 5 of 5 cells, r²SCAN+rVV10 gives 6.15, 7.01, 6.41, 7.30 and 5.60. Doubts: a lower path may have been missed; a cell's value may be too low.", "r²SCAN+rVV10": 6.41, "rev-vdW-DF2": 6.29, "PBE0-D3(BJ)": 6.23, "r²SCAN": 6.81}, {"member": "amorphous Al₂SiO₅", "note": "In 5 of 5 cells, r²SCAN+rVV10 gives 5.31, 4.61, 3.31, 3.16 and 3.57. Doubts: the film settled round the gas; a cell's value may be too low.", "r²SCAN+rVV10": 3.57, "rev-vdW-DF2": 3.74, "PBE0-D3(BJ)": 3.43, "r²SCAN": 3.91}, {"member": "amorphous Al₃O₃N", "note": "In 5 of 5 cells, r²SCAN+rVV10 gives 7.81, 6.05, 6.92, 6.50 and 6.71. Doubts: a lower path may have been missed; a relaxation failed; a cell's value may be too low.", "r²SCAN+rVV10": 6.71, "rev-vdW-DF2": 6.82, "PBE0-D3(BJ)": 6.31, "r²SCAN": 7.03}, {"member": "amorphous Ga₂O₃", "note": "In 5 of 5 cells, r²SCAN+rVV10 gives 5.56, 4.70, 4.50, 5.53 and 4.55. Doubts: a lower path may have been missed; a cell's value is only a lower bound.", "r²SCAN+rVV10": 4.7, "rev-vdW-DF2": 4.79, "PBE0-D3(BJ)": 4.78, "r²SCAN": 5.1}, {"member": "amorphous GeSe₂", "note": "Doubts: the film settled round the gas; a cell's value may be too low."}, {"member": "amorphous GeS₂", "note": "Doubts: a relaxation failed; a cell's highest top wasn't reached.", "PBE0-D3(BJ)": 0.52}, {"member": "amorphous HfAl₂O₅", "note": "In 5 of 5 cells, r²SCAN+rVV10 gives 6.60, 5.72, 6.91, 7.59 and 5.99. Doubts: a cell's value may be too low; a lower path may have been missed; the film settled round the gas.", "r²SCAN+rVV10": 6.6, "rev-vdW-DF2": 6.51, "PBE0-D3(BJ)": 6.44, "r²SCAN": 7.0}, {"member": "amorphous HfO₂", "note": "In 5 of 5 cells, r²SCAN+rVV10 gives 7.33, 6.42, 6.56, 6.31 and 5.91. Doubts: a lower path may have been missed; a cell's value is only a lower bound; a cell's value may be too low.", "r²SCAN+rVV10": 6.42, "rev-vdW-DF2": 6.41, "PBE0-D3(BJ)": 6.32, "r²SCAN": 6.86}, {"member": "amorphous HfSiO₄", "note": "In 5 of 5 cells, r²SCAN+rVV10 gives 2.66, 2.96, 2.66, 1.84 and 1.99.", "r²SCAN+rVV10": 2.66, "rev-vdW-DF2": 2.75, "PBE0-D3(BJ)": 2.67, "r²SCAN": 3.03}, {"member": "amorphous InGaZnO₄", "note": "In 5 of 5 cells, r²SCAN+rVV10 gives 4.42, 5.01, 4.93, 4.25 and 4.72. Doubts: a lower path may have been missed; a cell's value may be too low; a relaxation failed.", "r²SCAN+rVV10": 4.72, "rev-vdW-DF2": 4.98, "PBE0-D3(BJ)": 4.69, "r²SCAN": 5.11}, {"member": "amorphous LaAlO₃", "note": "In 5 of 5 cells, r²SCAN+rVV10 gives 4.57, 3.30, 4.43, 3.17 and 4.78. Doubts: a lower path may have been missed; a relaxation failed; a cell's highest top wasn't reached; the film settled round the gas.", "r²SCAN+rVV10": 4.43, "rev-vdW-DF2": 4.27, "PBE0-D3(BJ)": 4.39, "r²SCAN": 4.83}, {"member": "amorphous La₂Si₂O₇", "note": "In 5 of 5 cells, r²SCAN+rVV10 gives 3.20, 3.33, 3.37, 3.72 and 3.37. Doubts: a lower path may have been missed; a relaxation failed; a cell's value may be too low; the film settled round the gas.", "r²SCAN+rVV10": 3.37, "rev-vdW-DF2": 3.31, "PBE0-D3(BJ)": 3.43, "r²SCAN": 3.73}, {"member": "amorphous MgAl₂O₄", "note": "In 5 of 5 cells, r²SCAN+rVV10 gives 7.05, 5.22, 5.80, 5.67 and 5.22. Doubts: a lower path may have been missed.", "r²SCAN+rVV10": 5.67, "rev-vdW-DF2": 5.78, "PBE0-D3(BJ)": 5.51, "r²SCAN": 6.03}, {"member": "amorphous MgSiO₃", "note": "In 5 of 5 cells, r²SCAN+rVV10 gives 4.19, 4.12, 4.29, 4.40 and 3.89. Doubts: a lower path may have been missed; the film settled round the gas; a cell's value may be too low.", "r²SCAN+rVV10": 4.19, "rev-vdW-DF2": 4.32, "PBE0-D3(BJ)": 4.11, "r²SCAN": 4.51}, {"member": "amorphous Nb₂O₅", "note": "In 5 of 5 cells, r²SCAN+rVV10 gives 3.76, 2.95, 2.44, 2.76 and 1.33. Doubts: a cell's value may be too low; a lower path may have been missed.", "r²SCAN+rVV10": 2.76, "rev-vdW-DF2": 2.64, "PBE0-D3(BJ)": 3.08, "r²SCAN": 3.14}, {"member": "amorphous Sc₂O₃", "note": "In 5 of 5 cells, r²SCAN+rVV10 gives 5.64, 6.03, 6.49, 5.18 and 5.86. Doubts: a lower path may have been missed; the film settled round the gas.", "r²SCAN+rVV10": 5.86, "rev-vdW-DF2": 5.8, "PBE0-D3(BJ)": 5.78, "r²SCAN": 6.25}, {"member": "amorphous SiBCN with 8% H", "note": "In 5 of 5 cells, r²SCAN+rVV10 gives 2.20, 1.10, 3.37, 5.74 and 2.01. Doubts: the film settled round the gas.", "r²SCAN+rVV10": 2.2, "rev-vdW-DF2": 2.29, "PBE0-D3(BJ)": 2.03, "r²SCAN": 2.51}, {"member": "amorphous SiOCN with 11% H", "note": "In 5 of 5 cells, r²SCAN+rVV10 gives 0.83, 1.52, 1.72, 0.54 and 3.44.", "r²SCAN+rVV10": 1.52, "rev-vdW-DF2": 1.65, "PBE0-D3(BJ)": 1.41, "r²SCAN": 1.8}, {"member": "amorphous SiO₂", "note": "In 5 of 5 cells, r²SCAN+rVV10 gives 1.43, 1.63, 1.62, 0.33 and 1.70.", "r²SCAN+rVV10": 1.62, "rev-vdW-DF2": 1.73, "PBE0-D3(BJ)": 1.62, "r²SCAN": 1.9}, {"member": "amorphous SiO₂ of low density", "note": "In 5 of 5 cells, r²SCAN+rVV10 gives 0.12, 0.02, 0.19, 1.00 and 0.07.", "r²SCAN+rVV10": 0.12, "rev-vdW-DF2": 0.23, "PBE0-D3(BJ)": 0.14}, {"member": "amorphous SiO₂ of ordinary density, built by bond switching", "note": "In 5 of 5 cells, r²SCAN+rVV10 gives 0.67, 2.00, 1.49, 1.37 and 1.67.", "r²SCAN+rVV10": 1.49, "rev-vdW-DF2": 1.57, "PBE0-D3(BJ)": 1.55, "r²SCAN": 1.79}, {"member": "amorphous SiO₂ with one OH group to six Si", "note": "In 5 of 5 cells, r²SCAN+rVV10 gives 2.22, 0.63, 1.81, 1.34 and 0.97.", "r²SCAN+rVV10": 1.34, "rev-vdW-DF2": 1.4, "PBE0-D3(BJ)": 1.42, "r²SCAN": 1.62}, {"member": "amorphous Si₂N₂O", "note": "In 5 of 5 cells, r²SCAN+rVV10 gives 6.46, 6.58, 7.53, 5.95 and 5.04. Doubts: the film settled round the gas.", "r²SCAN+rVV10": 6.46, "rev-vdW-DF2": 6.3, "PBE0-D3(BJ)": 6.2, "r²SCAN": 6.8}, {"member": "amorphous Si₃N₄", "note": "In 5 of 5 cells, r²SCAN+rVV10 gives 8.66, 10.61, 9.62, 8.85 and 9.01. Doubts: a lower path may have been missed.", "r²SCAN+rVV10": 9.01, "rev-vdW-DF2": 8.66, "PBE0-D3(BJ)": 8.39, "r²SCAN": 9.36}, {"member": "amorphous Si₄O₅N₂", "note": "In 5 of 5 cells, r²SCAN+rVV10 gives 3.03, 3.49, 2.52, 3.81 and 1.89.", "r²SCAN+rVV10": 3.03, "rev-vdW-DF2": 2.95, "PBE0-D3(BJ)": 3.05, "r²SCAN": 3.37}, {"member": "amorphous SnO₂", "note": "In 5 of 5 cells, r²SCAN+rVV10 gives 5.97, 6.61, 4.69, 6.27 and 4.99. Doubts: a lower path may have been missed; a relaxation failed; a cell's value may be too low.", "r²SCAN+rVV10": 5.97, "rev-vdW-DF2": 6.03, "PBE0-D3(BJ)": 5.91, "r²SCAN": 6.38}, {"member": "amorphous Ta₂O₅", "note": "In 5 of 5 cells, r²SCAN+rVV10 gives 3.70, 4.65, 3.43, 2.11 and 3.84. Doubts: a cell's value may be too low; a relaxation failed.", "r²SCAN+rVV10": 3.7, "rev-vdW-DF2": 3.82, "PBE0-D3(BJ)": 3.64, "r²SCAN": 4.08}, {"member": "amorphous TiSi₂O₆", "note": "In 5 of 5 cells, r²SCAN+rVV10 gives 1.97, 1.70, 2.04, 2.00 and 1.76. Doubts: the film settled round the gas.", "r²SCAN+rVV10": 1.97, "rev-vdW-DF2": 2.0, "PBE0-D3(BJ)": 2.03, "r²SCAN": 2.29}, {"member": "amorphous Y₂Si₂O₇", "note": "In 5 of 5 cells, r²SCAN+rVV10 gives 4.51, 4.77, 4.64, 3.96 and 3.79. Doubts: a lower path may have been missed; the film settled round the gas.", "r²SCAN+rVV10": 4.51, "rev-vdW-DF2": 4.52, "PBE0-D3(BJ)": 4.48, "r²SCAN": 4.89}, {"member": "amorphous ZrO₂", "note": "In 4 of 5 cells, r²SCAN+rVV10 gives 6.54, 5.92, 6.51 and 5.56. Doubts: the cells with no path may be the higher ones; a lower path may have been missed; a cell's value may be too low.", "r²SCAN+rVV10": 6.21, "rev-vdW-DF2": 6.18, "PBE0-D3(BJ)": 5.94, "r²SCAN": 6.59}, {"member": "amorphous ZrSiO₄", "note": "In 5 of 5 cells, r²SCAN+rVV10 gives 3.21, 3.68, 4.28, 3.05 and 2.15. Doubts: a relaxation failed.", "r²SCAN+rVV10": 3.21, "rev-vdW-DF2": 3.26, "PBE0-D3(BJ)": 3.17, "r²SCAN": 3.57}, {"member": "amorphous Zr₂Al₂O₇", "note": "In 5 of 5 cells, r²SCAN+rVV10 gives 6.28, 7.22, 6.13, 5.98 and 6.51. Doubts: a lower path may have been missed; a relaxation failed; a cell's highest top wasn't reached; a cell's value is only a lower bound.", "r²SCAN+rVV10": 6.28, "rev-vdW-DF2": 6.34, "PBE0-D3(BJ)": 6.02, "r²SCAN": 6.66}, {"member": "amorphous silicon oxycarbide with 9% C and no H", "note": "In 5 of 5 cells, r²SCAN+rVV10 gives 4.13, 0.07, 0.86, 1.59 and 1.36.", "r²SCAN+rVV10": 1.36, "rev-vdW-DF2": 1.5, "PBE0-D3(BJ)": 1.3, "r²SCAN": 1.63}, {"member": "amorphous sp²-bonded BN", "note": "In 5 of 5 cells, r²SCAN+rVV10 gives 4.69, 2.72, 6.45, 5.94 and 2.08.", "r²SCAN+rVV10": 4.69, "rev-vdW-DF2": 4.34, "PBE0-D3(BJ)": 4.63, "r²SCAN": 5.07}, {"member": "borophosphosilicate glass with three B and two P to 14 Si", "note": "Doubts: the film settled round the gas.", "r²SCAN+rVV10": 1.53, "rev-vdW-DF2": 1.59, "PBE0-D3(BJ)": 1.63, "r²SCAN": 1.83}, {"member": "densified amorphous SiO₂", "note": "In 5 of 5 cells, r²SCAN+rVV10 gives 3.94, 2.15, 3.07, 2.79 and 3.08.", "r²SCAN+rVV10": 3.07, "rev-vdW-DF2": 3.02, "PBE0-D3(BJ)": 3.1, "r²SCAN": 3.42}, {"member": "fluorosilicate glass (SiOF) with 7% F", "r²SCAN": 1.22}, {"member": "hydrogenated amorphous carbon (a-C:H) with 36% H", "note": "In 5 of 5 cells, r²SCAN+rVV10 gives 3.17, 2.22, 4.25, 2.85 and 2.37.", "r²SCAN+rVV10": 2.85, "rev-vdW-DF2": 2.93, "PBE0-D3(BJ)": 2.69, "r²SCAN": 3.16}, {"member": "hydrogenated amorphous silicon carbide (SiC:H) with 42% H", "note": "In 5 of 5 cells, r²SCAN+rVV10 gives 3.20, 3.14, 1.66, 2.79 and 1.94.", "r²SCAN+rVV10": 2.79, "rev-vdW-DF2": 2.77, "PBE0-D3(BJ)": 2.6, "r²SCAN": 3.07}, {"member": "hydrogenated amorphous silicon carbonitride (SiCN:H) with 21% H", "note": "Doubts: the film settled round the gas.", "r²SCAN+rVV10": 3.47, "rev-vdW-DF2": 3.56, "PBE0-D3(BJ)": 3.23, "r²SCAN": 3.79}, {"member": "hydrogenated amorphous silicon carbonitride (SiCN:H) with 39% H", "note": "In 5 of 5 cells, r²SCAN+rVV10 gives 0.30, 0.92, 0.92, 0.93 and 2.25."}, {"member": "hydrogenated amorphous silicon nitride (SiN:H) with 20% H", "note": "In 5 of 5 cells, r²SCAN+rVV10 gives 3.65, 4.64, 4.23, 5.17 and 2.18.", "r²SCAN+rVV10": 4.23, "rev-vdW-DF2": 4.06, "PBE0-D3(BJ)": 3.95, "r²SCAN": 4.59}, {"member": "hydrogenated amorphous silicon, with 10% H", "note": "In 5 of 5 cells, r²SCAN+rVV10 gives 5.95, 3.70, 4.90, 2.48 and 5.50. Doubts: a lower path may have been missed.", "r²SCAN+rVV10": 4.9, "rev-vdW-DF2": 4.44, "PBE0-D3(BJ)": 4.5, "r²SCAN": 5.18}, {"member": "organosilicate glass (SiCOH) with CH₂ as a quarter of its bridges", "note": "In 5 of 5 cells, r²SCAN+rVV10 gives 1.48, 0.89, 0.49, 0.89 and 1.59.", "rev-vdW-DF2": 1.07}, {"member": "organosilicate glass (SiCOH) with one methyl group to each Si", "note": "In 5 of 5 cells, r²SCAN+rVV10 gives 0.36, 0.69, 0.32, 0.19 and 0.25. Doubts: a lower path may have been missed; a relaxation failed; a cell's value is only a lower bound; a cell's value may be too low.", "rev-vdW-DF2": 0.46}, {"member": "organosilicate glass (SiCOH) with one methyl group to three Si", "note": "In 5 of 5 cells, r²SCAN+rVV10 gives 0.51, 0.10, 0.75, 0.63 and 0.77.", "rev-vdW-DF2": 0.72, "r²SCAN": 0.9}, {"member": "organosilicate glass (SiCOH) with two methyl groups to three Si", "note": "In 5 of 5 cells, r²SCAN+rVV10 gives 0.71, 0.20, 0.25, 0.04 and 0.35. Doubts: a cell's value may be too low.", "PBE0-D3(BJ)": 0.27, "r²SCAN": 0.47}, {"member": "phosphosilicate glass with one P to eight Si", "note": "In 5 of 5 cells, r²SCAN+rVV10 gives 1.88, 1.37, 1.50, 1.52 and 1.44. Doubts: a lower path may have been missed; the film settled round the gas.", "r²SCAN+rVV10": 1.5, "rev-vdW-DF2": 1.58, "PBE0-D3(BJ)": 1.54, "r²SCAN": 1.82}, {"member": "porous organosilicate glass (SiCOH) with two methyl groups to three Si", "note": "In 5 of 5 cells, r²SCAN+rVV10 gives -0.12, -0.10, -0.11, -0.11 and -0.14. Doubts: a relaxation failed; a lower path may have been missed.", "r²SCAN+rVV10": -0.11, "PBE0-D3(BJ)": -0.13, "r²SCAN": 0.05}]}, {"quantity": "the barrier to diffusion, which is the highest energy on the lowest endless path minus the lowest site's, in eV", "methods_and_checks": ["Plane-wave PAW DFT in VASP 6.6.1, at Γ, as medians over up to five periodic amorphous cells of about 100 to 150 atoms, each with one whole, neutral molecule or atom of the gas. The cells were quenched by a learned potential, or built by bond switching with an assumed chemistry, and then relaxed by DFT. A learned potential proposed the sites and paths, with N₂ standing in for O₂ and NO, and r²SCAN+rVV10 converged those that decide. The other methods are single points at its structures, and r²SCAN alone lacks long-range dispersion. There is no zero-point or thermal term. Only the whole gas is followed. One that reacts with a film may be held more tightly, or pass through in another form, which these values leave out. r²SCAN+rVV10's medians, with zero-point energy, were compared with measurements by marks that were set beforehand. Plain, melt-quenched amorphous SiO₂ passes, against silica glass. For He, Ne, H₂, O₂, Ar and N₂ the barriers to diffusion are off by 0.11 eV (14%) on average, and the permeabilities, at 200 to 1,000 °C, by a factor of 5. With Kr too, the permeabilities' activation energies are off by 0.16 eV (19%). Ar's barriers are too high, and O₂'s and N₂'s too low. SiO₂ of ordinary density that was built by bond switching is too open: its permeabilities are about 30 times too high, and their activation energies just miss their mark of 25%. A looser set of four barriers to diffusion, whose real films may differ from these cells, is off by 44%, and misses its mark of 35%. He's in amorphous ZrSiO₄ is within 1%, and water's is too low by under 10% in SiO₂ and by about a quarter in porous SiCOH, but H₂'s in hydrogenated carbon is six times too high. Against membranes that probably have pores or defects, with no mark, the activation energies of He and H₂ in SiC:H are six to eight times too high, and in the most methylated SiCOH, He's is about 20% too high and CO₂'s a third of the measured one. So a deposited film may pass a gas far more easily than these cells do. No other member was checked."], "members": [{"member": "amorphous AlN", "note": "In 5 of 5 cells, r²SCAN+rVV10 gives 5.59, 6.09, 5.96, 4.27 and 4.26. Doubts: a lower path may have been missed.", "r²SCAN+rVV10": 5.59, "rev-vdW-DF2": 5.24, "PBE0-D3(BJ)": 5.49, "r²SCAN": 5.62}, {"member": "amorphous Al₂O₃", "note": "In 5 of 5 cells, r²SCAN+rVV10 gives 4.49, 4.66, 5.15, 6.10 and 3.40. Doubts: a lower path may have been missed; a cell's value may be too low.", "r²SCAN+rVV10": 4.66, "rev-vdW-DF2": 4.55, "PBE0-D3(BJ)": 4.62, "r²SCAN": 4.68}, {"member": "amorphous Al₂SiO₅", "note": "In 5 of 5 cells, r²SCAN+rVV10 gives 4.12, 4.25, 3.53, 2.64 and 2.56. Doubts: the film settled round the gas; a cell's value may be too low.", "r²SCAN+rVV10": 3.53, "rev-vdW-DF2": 3.77, "PBE0-D3(BJ)": 3.31, "r²SCAN": 3.53}, {"member": "amorphous Al₃O₃N", "note": "In 5 of 5 cells, r²SCAN+rVV10 gives 5.01, 3.83, 3.63, 4.50 and 5.12. Doubts: a lower path may have been missed; a relaxation failed; a cell's value may be too low.", "r²SCAN+rVV10": 4.5, "rev-vdW-DF2": 4.35, "PBE0-D3(BJ)": 4.39, "r²SCAN": 4.48}, {"member": "amorphous Ga₂O₃", "note": "In 5 of 5 cells, r²SCAN+rVV10 gives 5.09, 3.49, 2.91, 4.05 and 3.50. Doubts: a lower path may have been missed; a cell's value is only a lower bound.", "r²SCAN+rVV10": 3.5, "rev-vdW-DF2": 3.66, "PBE0-D3(BJ)": 3.52, "r²SCAN": 3.5}, {"member": "amorphous GeSe₂", "note": "Doubts: the film settled round the gas; a cell's value may be too low.", "rev-vdW-DF2": 1.07, "PBE0-D3(BJ)": 1.07}, {"member": "amorphous GeS₂", "note": "Doubts: a relaxation failed; a cell's highest top wasn't reached.", "PBE0-D3(BJ)": 0.87}, {"member": "amorphous HfAl₂O₅", "note": "In 5 of 5 cells, r²SCAN+rVV10 gives 4.05, 4.31, 4.16, 5.86 and 4.37. Doubts: a cell's value may be too low; a lower path may have been missed; the film settled round the gas.", "r²SCAN+rVV10": 4.31, "rev-vdW-DF2": 4.11, "PBE0-D3(BJ)": 4.08, "r²SCAN": 4.25}, {"member": "amorphous HfO₂", "note": "In 5 of 5 cells, r²SCAN+rVV10 gives 5.07, 3.83, 5.28, 4.09 and 3.85. Doubts: a lower path may have been missed; a cell's value is only a lower bound; a cell's value may be too low.", "r²SCAN+rVV10": 4.09, "rev-vdW-DF2": 4.05, "PBE0-D3(BJ)": 4.2, "r²SCAN": 4.06}, {"member": "amorphous HfSiO₄", "note": "In 5 of 5 cells, r²SCAN+rVV10 gives 2.44, 2.83, 2.88, 2.22 and 2.41.", "r²SCAN+rVV10": 2.44, "rev-vdW-DF2": 2.45, "PBE0-D3(BJ)": 2.44, "r²SCAN": 2.49}, {"member": "amorphous InGaZnO₄", "note": "In 5 of 5 cells, r²SCAN+rVV10 gives 2.58, 2.83, 3.90, 2.65 and 3.03. Doubts: a lower path may have been missed; a cell's value may be too low; a relaxation failed.", "r²SCAN+rVV10": 2.83, "rev-vdW-DF2": 2.76, "PBE0-D3(BJ)": 2.85, "r²SCAN": 2.84}, {"member": "amorphous LaAlO₃", "note": "In 5 of 5 cells, r²SCAN+rVV10 gives 2.97, 2.27, 3.58, 1.92 and 3.93. Doubts: a lower path may have been missed; a relaxation failed; a cell's highest top wasn't reached; the film settled round the gas.", "r²SCAN+rVV10": 2.97, "rev-vdW-DF2": 2.82, "PBE0-D3(BJ)": 2.96, "r²SCAN": 2.97}, {"member": "amorphous La₂Si₂O₇", "note": "In 5 of 5 cells, r²SCAN+rVV10 gives 2.11, 2.76, 3.41, 3.35 and 3.03. Doubts: a lower path may have been missed; a relaxation failed; a cell's value may be too low; the film settled round the gas.", "r²SCAN+rVV10": 3.03, "rev-vdW-DF2": 2.87, "PBE0-D3(BJ)": 2.81, "r²SCAN": 3.01}, {"member": "amorphous MgAl₂O₄", "note": "In 5 of 5 cells, r²SCAN+rVV10 gives 4.30, 4.24, 3.06, 3.58 and 4.05. Doubts: a lower path may have been missed.", "r²SCAN+rVV10": 4.05, "rev-vdW-DF2": 4.08, "PBE0-D3(BJ)": 3.88, "r²SCAN": 4.02}, {"member": "amorphous MgSiO₃", "note": "In 5 of 5 cells, r²SCAN+rVV10 gives 3.85, 4.10, 3.18, 3.77 and 3.13. Doubts: a lower path may have been missed; the film settled round the gas; a cell's value may be too low.", "r²SCAN+rVV10": 3.77, "rev-vdW-DF2": 3.59, "PBE0-D3(BJ)": 3.72, "r²SCAN": 3.77}, {"member": "amorphous Nb₂O₅", "note": "In 5 of 5 cells, r²SCAN+rVV10 gives 3.46, 2.45, 2.14, 2.87 and 1.64. Doubts: a cell's value may be too low; a lower path may have been missed.", "r²SCAN+rVV10": 2.45, "rev-vdW-DF2": 2.39, "PBE0-D3(BJ)": 2.56, "r²SCAN": 2.47}, {"member": "amorphous Sc₂O₃", "note": "In 5 of 5 cells, r²SCAN+rVV10 gives 2.98, 3.07, 4.26, 3.96 and 3.02. Doubts: a lower path may have been missed; the film settled round the gas.", "r²SCAN+rVV10": 3.07, "rev-vdW-DF2": 2.99, "PBE0-D3(BJ)": 3.0, "r²SCAN": 3.04}, {"member": "amorphous SiBCN with 8% H", "note": "In 5 of 5 cells, r²SCAN+rVV10 gives 2.49, 1.42, 3.81, 5.78 and 2.42. Doubts: the film settled round the gas.", "r²SCAN+rVV10": 2.49, "rev-vdW-DF2": 2.55, "PBE0-D3(BJ)": 2.32, "r²SCAN": 2.5}, {"member": "amorphous SiOCN with 11% H", "r²SCAN+rVV10": 1.86, "rev-vdW-DF2": 1.97, "PBE0-D3(BJ)": 1.76, "r²SCAN": 1.87}, {"member": "amorphous SiO₂", "note": "In 5 of 5 cells, r²SCAN+rVV10 gives 1.69, 1.99, 1.95, 0.62 and 1.89.", "r²SCAN+rVV10": 1.89, "rev-vdW-DF2": 1.87, "PBE0-D3(BJ)": 1.88, "r²SCAN": 1.91}, {"member": "amorphous SiO₂ of low density", "r²SCAN+rVV10": 0.45, "PBE0-D3(BJ)": 0.47, "r²SCAN": 0.48}, {"member": "amorphous SiO₂ of ordinary density, built by bond switching", "note": "In 5 of 5 cells, r²SCAN+rVV10 gives 0.96, 2.32, 1.62, 1.66 and 1.96.", "r²SCAN+rVV10": 1.66, "rev-vdW-DF2": 1.72, "PBE0-D3(BJ)": 1.73, "r²SCAN": 1.74}, {"member": "amorphous SiO₂ with one OH group to six Si", "note": "In 5 of 5 cells, r²SCAN+rVV10 gives 2.51, 1.00, 2.05, 1.67 and 1.20.", "r²SCAN+rVV10": 1.67, "rev-vdW-DF2": 1.73, "PBE0-D3(BJ)": 1.77, "r²SCAN": 1.73}, {"member": "amorphous Si₂N₂O", "note": "In 5 of 5 cells, r²SCAN+rVV10 gives 6.08, 5.62, 6.93, 4.55 and 5.36. Doubts: the film settled round the gas.", "r²SCAN+rVV10": 5.62, "rev-vdW-DF2": 5.25, "PBE0-D3(BJ)": 5.44, "r²SCAN": 5.61}, {"member": "amorphous Si₃N₄", "note": "In 5 of 5 cells, r²SCAN+rVV10 gives 7.04, 7.03, 7.76, 7.18 and 6.84. Doubts: a lower path may have been missed.", "r²SCAN+rVV10": 7.04, "rev-vdW-DF2": 6.83, "PBE0-D3(BJ)": 6.86, "r²SCAN": 7.03}, {"member": "amorphous Si₄O₅N₂", "note": "In 5 of 5 cells, r²SCAN+rVV10 gives 3.31, 3.36, 2.81, 3.66 and 1.86.", "r²SCAN+rVV10": 3.31, "rev-vdW-DF2": 3.17, "PBE0-D3(BJ)": 3.28, "r²SCAN": 3.37}, {"member": "amorphous SnO₂", "note": "In 5 of 5 cells, r²SCAN+rVV10 gives 3.55, 3.55, 3.13, 3.94 and 4.69. Doubts: a lower path may have been missed; a relaxation failed; a cell's value may be too low.", "r²SCAN+rVV10": 3.55, "rev-vdW-DF2": 3.4, "PBE0-D3(BJ)": 3.76, "r²SCAN": 3.57}, {"member": "amorphous Ta₂O₅", "note": "In 5 of 5 cells, r²SCAN+rVV10 gives 3.23, 3.54, 2.91, 2.01 and 4.20. Doubts: a cell's value may be too low; a relaxation failed.", "r²SCAN+rVV10": 3.23, "rev-vdW-DF2": 3.29, "PBE0-D3(BJ)": 3.07, "r²SCAN": 3.21}, {"member": "amorphous TiSi₂O₆", "note": "In 5 of 5 cells, r²SCAN+rVV10 gives 2.25, 1.98, 1.93, 2.31 and 2.09. Doubts: the film settled round the gas.", "r²SCAN+rVV10": 2.09, "rev-vdW-DF2": 2.21, "PBE0-D3(BJ)": 2.2, "r²SCAN": 2.12}, {"member": "amorphous Y₂Si₂O₇", "note": "In 5 of 5 cells, r²SCAN+rVV10 gives 3.94, 3.91, 3.58, 3.13 and 3.05. Doubts: a lower path may have been missed; the film settled round the gas.", "r²SCAN+rVV10": 3.58, "rev-vdW-DF2": 3.51, "PBE0-D3(BJ)": 3.32, "r²SCAN": 3.54}, {"member": "amorphous ZrO₂", "note": "In 4 of 5 cells, r²SCAN+rVV10 gives 4.07, 4.31, 4.57 and 3.79. Doubts: the cells with no path may be the higher ones; a lower path may have been missed; a cell's value may be too low.", "r²SCAN+rVV10": 4.19, "rev-vdW-DF2": 4.09, "PBE0-D3(BJ)": 3.93, "r²SCAN": 4.15}, {"member": "amorphous ZrSiO₄", "note": "In 5 of 5 cells, r²SCAN+rVV10 gives 2.65, 3.70, 3.45, 3.11 and 1.64. Doubts: a relaxation failed.", "r²SCAN+rVV10": 3.11, "rev-vdW-DF2": 2.98, "PBE0-D3(BJ)": 3.04, "r²SCAN": 3.11}, {"member": "amorphous Zr₂Al₂O₇", "note": "In 5 of 5 cells, r²SCAN+rVV10 gives 2.52, 4.43, 4.47, 4.05 and 4.70. Doubts: a lower path may have been missed; a relaxation failed; a cell's highest top wasn't reached; a cell's value is only a lower bound.", "r²SCAN+rVV10": 4.43, "rev-vdW-DF2": 4.16, "PBE0-D3(BJ)": 4.24, "r²SCAN": 4.44}, {"member": "amorphous silicon oxycarbide with 9% C and no H", "r²SCAN+rVV10": 1.7, "rev-vdW-DF2": 1.84, "PBE0-D3(BJ)": 1.65, "r²SCAN": 1.73}, {"member": "amorphous sp²-bonded BN", "note": "In 5 of 5 cells, r²SCAN+rVV10 gives 4.96, 2.44, 6.71, 6.37 and 2.05.", "r²SCAN+rVV10": 4.96, "rev-vdW-DF2": 4.6, "PBE0-D3(BJ)": 4.83, "r²SCAN": 4.99}, {"member": "borophosphosilicate glass with three B and two P to 14 Si", "note": "Doubts: the film settled round the gas.", "r²SCAN+rVV10": 1.69, "rev-vdW-DF2": 1.71, "PBE0-D3(BJ)": 1.75, "r²SCAN": 1.71}, {"member": "densified amorphous SiO₂", "note": "In 5 of 5 cells, r²SCAN+rVV10 gives 3.39, 2.37, 2.82, 2.84 and 2.86.", "r²SCAN+rVV10": 2.84, "rev-vdW-DF2": 2.77, "PBE0-D3(BJ)": 2.8, "r²SCAN": 2.86}, {"member": "fluorosilicate glass (SiOF) with 7% F", "PBE0-D3(BJ)": 1.26}, {"member": "hydrogenated amorphous carbon (a-C:H) with 36% H", "note": "In 5 of 5 cells, r²SCAN+rVV10 gives 3.06, 2.52, 4.59, 2.31 and 2.77.", "r²SCAN+rVV10": 2.77, "rev-vdW-DF2": 2.79, "PBE0-D3(BJ)": 2.69, "r²SCAN": 2.79}, {"member": "hydrogenated amorphous silicon carbide (SiC:H) with 42% H", "note": "In 5 of 5 cells, r²SCAN+rVV10 gives 2.99, 2.49, 1.74, 3.14 and 1.72.", "r²SCAN+rVV10": 2.49, "rev-vdW-DF2": 2.4, "PBE0-D3(BJ)": 2.27, "r²SCAN": 2.48}, {"member": "hydrogenated amorphous silicon carbonitride (SiCN:H) with 21% H", "note": "In 5 of 5 cells, r²SCAN+rVV10 gives 3.13, 6.03, 3.02, 5.49 and 1.40. Doubts: the film settled round the gas.", "r²SCAN+rVV10": 3.13, "rev-vdW-DF2": 3.13, "PBE0-D3(BJ)": 2.96, "r²SCAN": 3.09}, {"member": "hydrogenated amorphous silicon carbonitride (SiCN:H) with 39% H", "r²SCAN": 1.07}, {"member": "hydrogenated amorphous silicon nitride (SiN:H) with 20% H", "note": "In 5 of 5 cells, r²SCAN+rVV10 gives 3.19, 4.19, 3.50, 5.56 and 2.57.", "r²SCAN+rVV10": 3.5, "rev-vdW-DF2": 3.23, "PBE0-D3(BJ)": 3.35, "r²SCAN": 3.53}, {"member": "hydrogenated amorphous silicon, with 10% H", "note": "In 5 of 5 cells, r²SCAN+rVV10 gives 5.76, 2.81, 5.14, 2.17 and 5.61. Doubts: a lower path may have been missed.", "r²SCAN+rVV10": 5.14, "rev-vdW-DF2": 4.69, "PBE0-D3(BJ)": 4.78, "r²SCAN": 5.13}, {"member": "organosilicate glass (SiCOH) with CH₂ as a quarter of its bridges", "rev-vdW-DF2": 1.29, "r²SCAN": 1.22}, {"member": "organosilicate glass (SiCOH) with one methyl group to each Si", "note": "In 5 of 5 cells, r²SCAN+rVV10 gives 0.58, 0.84, 0.57, 0.39 and 0.43. Doubts: a lower path may have been missed; a relaxation failed; a cell's value is only a lower bound; a cell's value may be too low.", "PBE0-D3(BJ)": 0.59, "r²SCAN": 0.59}, {"member": "organosilicate glass (SiCOH) with one methyl group to three Si"}, {"member": "organosilicate glass (SiCOH) with two methyl groups to three Si", "note": "In 5 of 5 cells, r²SCAN+rVV10 gives 0.86, 0.47, 0.50, 0.27 and 0.62. Doubts: a cell's value may be too low.", "rev-vdW-DF2": 0.56, "PBE0-D3(BJ)": 0.52, "r²SCAN": 0.52}, {"member": "phosphosilicate glass with one P to eight Si", "note": "In 5 of 5 cells, r²SCAN+rVV10 gives 2.14, 1.70, 1.82, 1.52 and 1.67. Doubts: a lower path may have been missed; the film settled round the gas.", "r²SCAN+rVV10": 1.7, "rev-vdW-DF2": 1.82, "PBE0-D3(BJ)": 1.72, "r²SCAN": 1.74}, {"member": "porous organosilicate glass (SiCOH) with two methyl groups to three Si", "note": "In 5 of 5 cells, r²SCAN+rVV10 gives 0.10, 0.15, 0.09, 0.11 and 0.11. Doubts: a relaxation failed; a lower path may have been missed.", "r²SCAN+rVV10": 0.11, "rev-vdW-DF2": 0.15, "PBE0-D3(BJ)": 0.12}]}]}